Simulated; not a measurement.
{"material": "amorphous Ca₀.₆Ta₀.₄O₁.₆ on GaN", "family": "amorphous insulators on GaN and silicon carbide", "design": {"channel": "GaN", "host": "Ca", "guest": "Ta", "share": 0.4, "nitrogen": 0}, "what": "band alignment of amorphous Ca₀.₆Ta₀.₄O₁.₆ on GaN(0001)", "method": "The line-up is the mean of 10 stacks in r²SCAN, and the insulator's edges are the median of 6 vibrating cells in dielectric-dependent PBE0. All were quenched with the learned potential PET-MAD. The channel's edges are HSE06's, with spin–orbit coupling. The code is our DFT code, but for the channel's lattice and spin–orbit shift and the permittivity, which are VASP's. The interfaces are abrupt, with no interlayer. A stack has a gap if r²SCAN gives it over 0.3 eV at its one k-point. The others are averaged in, and the barriers are unsound if they are the majority. The optical permittivity is from r²SCAN in VASP.", "check_against_measurements": {"summary": "Barriers for holes were compared with 18 photoemission values from three groups, mostly of simple oxides on GaN. A change of insulator within one group's values was 0.63 eV off, against 1.03 eV for predicting no change, but among the metal oxides alone it was hardly better than predicting no change. Barriers for electrons failed the same check (1.6 eV off, no better than no change), and oxynitrides, the interface's own dipole and the other properties are unchecked.", "properties": {"barrier for holes": {"bar": "missed, with an error in a change of 0.63 eV, where 0.5 was allowed and predicting no change gives 1.03", "least_change_taken_as_resolved": "0.65 eV"}}, "failed": {"barrier for electrons": "an error in a change of 1.63 eV, against a bar of 0.50 and 1.60 for predicting no change"}}, "known_limit": "Against 12 measured cases on GaN and SiC, ten of this method's conduction edges were within about 0.8 eV, as often high as low. MgO's was about 3 eV too low, and that of an oxide of Al and Ti 1.5 eV too high. So a change in the barrier for electrons between insulators was no better than predicting none.", "caveats": ["By our own rule, a cell is partly crystallised if its cations' strongest Bragg peak is over half a perfect crystal's. Glassy ones have 0.15 to 0.4 of it, and some lie between.", "The hybrid's gaps of these glasses can miss those of real films by about 2 eV either way. Silica's is 9.9 eV against a measured 8.9 (Afanas'ev and Stesmans, 2000), and MgO's barriers on GaN are 2.3 eV for holes and 0.1 for electrons, against a measured 1.2 and 2.8 (Supardan and colleagues, 2019)."], "percent_of_stacks_with_a_gap": 100.0, "channel_gap_ev": 3.154, "values": {"electron_barrier_ev": 1.793, "hole_barrier_ev": 1.491, "insulator_gap_ev": 6.439, "density_g_cm3": 5.17, "optical_permittivity": 3.352}, "standard_errors_of_sampling": {"electron_barrier_ev": 0.141, "hole_barrier_ev": 0.142, "insulator_gap_ev": 0.136, "density_g_cm3": 0.066, "optical_permittivity": 0.043}, "partly_crystallised_but_counted_with_the_rest": {"stacks": "0 of 10", "cells_of_the_glass": "0 of 6"}, "definitions": "The barrier for holes is the channel's valence edge less the insulator's, and that for electrons is the insulator's conduction edge less the channel's. By our own rule, the glass's valence edge passes over one filled level for every 20 anions, which in oxides usually puts it 0.2 to 0.7 eV under the highest, and with nitrogen can put it further. Its conduction edge passes over up to as many empty levels that are spread over fewer than ten atoms.", "run_times": ["r²SCAN and HSE06 on the channel's crystal in our DFT code (4 atoms): 11 s on 16 vCPUs (Intel Xeon).", "melt, quench and vibrations of the glass with PET-MAD, 6 runs (104 atoms): 1,670 to 2,508 s each on 4 vCPUs (AMD EPYC).", "r²SCAN relaxation of the glass in our DFT code, 6 runs (104 atoms): 257 to 1,081 s each on 16 vCPUs (AMD EPYC, Intel Xeon).", "levels of the glass in our DFT code, once with HSE06 and twice with dielectric-dependent PBE0, 6 runs (104 atoms): 251 to 654 s each on 16 vCPUs (AMD EPYC, Intel Xeon).", "melt and quench of the insulator on the channel with PET-MAD, 10 runs (281 atoms): 1,226 to 1,910 s each on 16 vCPUs (AMD EPYC, Intel Xeon).", "r²SCAN relaxation of the stack in our DFT code, 10 runs (371 atoms): 450 to 1,004 s each on 16 vCPUs (AMD EPYC, Intel Xeon)."]}